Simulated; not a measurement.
{"formula": "ZrMnNi", "space_group": "Imma", "property": "magnetic ordering temperature, exchange couplings and magnons", "method": {"name": "r²SCAN linear response, with a classical Monte Carlo", "program": "The DFT code and UppASD 6.0.2"}, "notes": ["The spins are turned slightly, with all the electrons free to relax, and the energy is mapped on E = −Σ J e·e over pairs of unit vectors, so a positive J favours parallel spins.", "The Curie–Weiss temperature is much rougher than an ordering temperature, and can have the wrong sign where couplings compete.", "A coupling's neighbours are the number of such pairs that an atom of its first site has, on average.", "The remaining notes are on the crystal's structure and ground state.", "r²SCAN can give a metal moments that are too large, or that the real one lacks, and can choose the wrong order.", "r²SCAN's large moments on Mn made several metals' volumes over 5% too large in our tests."], "caution": "The crystal's structure or ground state is in some doubt; see the notes after the results.", "structure": {"cell": {"a": 5.054, "b": 5.158, "c": 7.013}, "sites": [["Zr", "4e", 0, 0.25, 0.6232], ["Mn", "4a", 0, 0, 0], ["Ni", "4c", 0.25, 0.25, 0.25]], "relaxed_in": "r²SCAN", "starting_structure": "a calculated one from the Alexandria database"}, "values": {"curie_temperature_K": 750, "mean_field_temperature_K": 879, "curie_weiss_temperature_K": 879, "model_keeps_the_order": true, "magnon_bandwidth_meV": 243, "spin_wave_stiffness_meV_Å2": 660, "exchange_stiffness_pJ_per_m": 16, "mean_spins_with_what_they_induce_μB": {"Mn": 2.71}, "chief_couplings": [{"pair": "Mn–Mn", "distance_Å": 2.58, "neighbours": 2, "J_meV": 15.5}, {"pair": "Mn–Mn", "distance_Å": 4.32, "neighbours": 4, "J_meV": 20.8}, {"pair": "Mn–Mn", "distance_Å": 5.03, "neighbours": 4, "J_meV": 15.5}, {"pair": "Mn–Mn", "distance_Å": 5.03, "neighbours": 4, "J_meV": -1.1}, {"pair": "Mn–Mn", "distance_Å": 5.16, "neighbours": 2, "J_meV": 11.4}, {"pair": "Mn–Mn", "distance_Å": 5.67, "neighbours": 4, "J_meV": 3.5}, {"pair": "Mn–Mn", "distance_Å": 6.73, "neighbours": 8, "J_meV": 0.5}, {"pair": "Mn–Mn", "distance_Å": 7.01, "neighbours": 2, "J_meV": 1.4}]}, "ground_state": {"method": "r²SCAN", "program": "dft", "energy_above_hull_meV_per_atom": 5, "magnetic_order": "ferrimagnetic"}, "notes_on_the_results": {"notes": ["In this calculation it is a metal. The moments on Zr (0.84 μB) and Ni (0.40 μB) count as induced, and not as spins. Induced moments are by Hirshfeld's partitioning.", "All of one atom's couplings add up to: Mn +227 meV. The model fades them out between 12 and 24 Å, and each sum is of the faded ones, though the chief couplings are given whole.", "In the model this order is stable against every small turn, so no spiral, canting or other order lies lower.", "The magnons are from linear spin-wave theory without anisotropy. Their stiffness is the geometric mean of three principal values that run from 480 to 920 meV Å². The higher magnons would be broadened by the electrons' spin flips.", "The response is on a k-mesh of 1,000 points, with a smearing of 0.1 eV.", "A metal's distant couplings converge slowly. In our test on 142 metals of up to 16 atoms, by the force theorem, a k-mesh 1.5 times as fine, with the couplings faded out by 36 Å, changed the mean-field temperature by a median 1%. It changed those stiffnesses and magnon speeds that we would give as values by a median 3%, and one in ten by over 14%, and it reversed the order's stability against small turns in 9 of the metals.", "The remaining notes are on the crystal's structure and ground state.", "Learned potentials relaxed some other structures of this formula and put them higher, and DFT didn't calculate them, so one may still be lower."]}, "run_times": {"this_property": ["r²SCAN single point (6 atoms, 180 k-points, spin-polarised, light settings): 9 s on 4 vCPUs (Intel Xeon).", "r²SCAN single point with exchange couplings (6 atoms, 10×10×10 k-mesh, spin-polarised): 19 min on 4 vCPUs (Intel Xeon).", "UppASD, classical Heisenberg Monte Carlo temperature scan with the model's ground state and spin waves (2 spins and 1,268 couplings per cell, supercells of some thousands of spins): 5.4 min on 4 vCPUs (Intel Xeon).", "Together these used 97 vCPU-minutes."]}}